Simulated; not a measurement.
{"material": "perovskite SrTiO₃ with 2 Sn for Ti in 8 formula units, with its cations in a quasi-random order, stress-free", "wanted": "its permittivity, soft modes and gap, as a capacitor's dielectric", "series": ["perovskite SrTiO₃ with 2 M for Ti in 8 formula units, with its cations in a quasi-random order, stress-free: M changes", "perovskite SrTiO₃ with n times 1 Sn for Ti, with its cations in a quasi-random order, stress-free: the share changes", "perovskite ATiO₃ with 2 Sn for Ti in 8 formula units, with its cations in a quasi-random order, stress-free: A changes", "perovskite SrMO₃ with 2 Sn for M in 8 formula units, with its cations in a quasi-random order, stress-free: M changes"], "method": "Plane-wave PAW DFT in VASP 6.6.1 (a patched build, r10), at 0 K and without spin, in a neutral periodic cell, Sr₈Ti₆Sn₂O₂₄. It has a cutoff of 600 eV, mostly the GW potentials, a correction for Pulay stress, and 8 k-points, moved a quarter of a step off Γ. Its cations' order is the one in that cell whose pair correlations are nearest to a random alloy's. The learned potential PET-MAD searched for distortions from 34 shaken starts, and PBEsol relaxed its lowest 2 minima and went on from the lowest. As the cell repeats, its added Sn atoms form endless rows of sites under 4 Å apart. Each functional relaxed the atoms and the lattice itself, and went on downhill wherever a vibration at Γ was unstable, alone or with a strain, whose stiffness was taken from the learned potential. So only distortions with this cell's period were tried. Force constants are by central differences: along all 117 directions in PBEsol, and along the soft and polar ones (19 in r²SCAN+rVV10 and 21 in the LDA) in the others, with PBEsol's between the rest. Optical permittivities and Born charges are by perturbation theory, which VASP doesn't have for meta-GGAs. So each permittivity that is labelled r²SCAN+rVV10 has that functional's structure and forces, but PBEsol's optical part and Born charges on that structure. For fields of 1 MV/cm, the atoms are relaxed at fixed strain under the field's forces on their zero-field Born charges, with the symmetry that the field leaves. Gaps are on a finer mesh through Γ. A hybrid's is for the r²SCAN+rVV10 structure, as PBEsol's gap there plus the hybrid's change from it on a coarse mesh. The dielectric-dependent hybrid is PBE0 with its share of exact exchange set to 1 over PBEsol's mean optical permittivity there.", "definitions": "Permittivities are relative and at fixed strain, for one domain with classical ions at 0 K, and have no part from moving walls, hopping defects or carriers. a, b and c are the conventional axes of the ideal perovskite structure, as this cell deforms them. Where it shears them, values along a, b and c are along the three perpendicular directions that lie nearest to them. A mean is a third of the trace. A numerical range is for every force constant being 0.1 eV/Å² stiffer or softer, and a permittivity is given as over a value where a direction that carries a dipole is too flat to resolve. The permittivity between two fields is the change in electric displacement over the change in field, each applied to the relaxed cell. An axis's soft mode is the lowest transverse vibration that gives at least a tenth of the ions' permittivity along it, or else the one that gives most. Where several give about a tenth, a slight change in the forces can change which that is. A negative frequency is an imaginary one. A polar distortion is one that allows a polarisation which the ions on their ideal sites wouldn't, and may be only a dopant's off-centring. Shifts are from the nearest ideal sites, less the anions' mean shift. Their polarisation has no part from the electrons, and includes that of the atoms that move around a dopant or vacancy, which isn't ferroelectricity. Space groups hold within 0.012 Å, and coordinations are Hoppe's effective ones. A cell's framework is the bonds of the cations on Ti's sites, up to 1.3 times each one's mean length. The cell counts as its phase while it keeps most of the ideal framework's bonds, gains few others, and keeps roughly its shape, so it may be tilted, distorted, or rebuilt around a dopant.", "known_errors": ["Against measurements, where the first method is judged by marks that were set beforehand. In these checks alone, a cell with any polar distortion counts as having a 1/ε of 0, since none of the measured crystals is ferroelectric.", "1/ε of titanates and KTaO₃ at room temperature, in r²SCAN+rVV10, PBEsol and the LDA: 5 values are off by a mean 46%, 61% and 32%, or with signs −43%, −61% and −12% (mark 20%). That misses. Scored again afterwards, with each polar cell's own permittivity: 5 values are off by a mean 36%, 42% and 32%, or with signs −33%, −41% and −12%.", "1/ε of rutile, titanates and BaZrO₃ under 50 K, in r²SCAN+rVV10, PBEsol and the LDA: 6 values are off by a mean 32%, 49% and 31%, or with signs −27%, −49% and −2.7% (mark 20%). That misses.", "1/ε between undoped oxides or their axes, in r²SCAN+rVV10, PBEsol and the LDA: 20 changes are off by 23%, 24% and 26% of their mean size (mark 50%); the sign is right in 20, 20 and 20 of 20 (mark 80%). That passes. Scored again afterwards, with each polar cell's own permittivity: 20 changes are off by 24%, 26% and 26% of their mean size; the sign is right in 20, 19 and 20 of 20.", "1/ε with doping or alloying, in rutile, perovskites and MgO, where Al in rutile has only a sign, in r²SCAN+rVV10, PBEsol and the LDA: 7 changes are off by 132%, 122% and 136% of their mean size (mark 50%); the sign is right in 8, 5 and 7 of 10 (mark 80%). That misses. Scored again afterwards, with each polar cell's own permittivity: 7 changes are off by 62%, 72% and 63% of their mean size; the sign is right in 8, 6 and 7 of 10.", "Whether a crystal, alloy or strained film is ferroelectric when cold, in r²SCAN+rVV10, PBEsol and the LDA: it's right in 17, 15 and 17 of 19 (mark 80%). That passes.", "SrTiO₃'s permittivity between ±1 MV/cm at room temperature, from a fit that is probably extrapolated, and which of two directions in rutile a field lowers more, in r²SCAN+rVV10, PBEsol and the LDA: 1 value is off by 39%, 54% and 17%, or with signs 39%, 54% and 17% (mark 30%); the sign is right in 1, 1 and 1 of 1 (mark 100%). That misses.", "Undoped oxides' soft modes at room temperature, in r²SCAN+rVV10, PBEsol and the LDA: 11 values are off by a mean 17%, 27% and 15%, or with signs −14%, −27% and −9% (mark 15%). That misses.", "Undoped oxides' lattice constants at room temperature, in r²SCAN+rVV10, PBEsol and the LDA: 12 values are off by a mean 0.2%, 0.3% and 1.2%, or with signs −0.2%, −0.3% and −1.2% (mark 0.5%). That passes.", "Undoped oxides' optical permittivity, which for the first method is PBEsol's on its structure, in r²SCAN+rVV10, PBEsol and the LDA: 7 values are off by a mean 15%, 16% and 15%, or with signs 15%, 16% and 15% (mark 10%). That misses.", "Undoped oxides' gaps, mostly optical ones, in HSE06, the dielectric-dependent hybrid, r²SCAN+rVV10, PBEsol and the LDA: 18 values are off by a mean 8%, 6%, 29%, 42% and 40%, or with signs −2.6%, 3.0%, −29%, −42% and −40% (mark 10%); 11 changes are off by 38%, 20%, 38%, 48% and 43% of their mean size (mark 50%); the sign is right in 10, 11, 10, 9 and 10 of 11 (mark 80%). That passes.", "Undoped SrTiO₃ is slightly ferroelectric here in r²SCAN+rVV10 and PBEsol, but not in the LDA, so a change that undoes this can raise its permittivity. The real crystal isn't polar even when cold, because of its ions' quantum motion, which is left out here.", "A ferroelectric cell's permittivity is that of one frozen domain. So a dopant or strain that makes it more polar can lower it here, and yet raise it at room temperature, by bringing the Curie point nearer. No such permittivity has a check against measurements.", "A finer k-mesh moved a soft mode's force constant by up to 0.1 eV/Å² in rutile, anatase and SrTiO₃, which is about 3% of a permittivity of 100, and 30% of one of 1,000. Equivalent axes can differ by as much. Four cases were repeated whole on finer meshes, which moved their gaps by under 1%.", "In the first 63 repeats in Quantum ESPRESSO, with other potentials, PBEsol's 1/ε differed by a median 3%. Soft crystals differed more: KTaO₃'s permittivity was about 330 here and 2,500 there, and BaO's 109 and 75.", "A doped cell is one arrangement, and not an average over them. So the arrangement, and the cell's shape, can decide the sign of a change, and of a trend with the share.", "The learned potential slightly favours polar forms. Of the first 135 cells that were searched again from another seed, two ended lower, by 1 and 4 meV per formula unit. "], "doubts": ["Some of these results are doubtful; see the notes after them."], "principal_static_permittivities": {"PBEsol": [61.2, 227, 454], "LDA": [95.3, 147, 263]}, "its_share_of_the_ions'_permittivity": {"PBEsol": [0.34, 0.34, 0.15], "LDA": [0.48, 0.48, 0.15]}, "the_cell's_lowest_and_highest_optical_vibration_per_cm": {"PBEsol": [40, 797]}, "gap_eV": {"PBEsol": 2.2, "LDA": 2.1, "HSE06": 3.68, "dielectric-dependent hybrid": 3.79}, "dielectric-dependent_hybrid's_share_of_exact_exchange": 0.181, "space_group": {"r²SCAN+rVV10": "Cmc2_1, with a polar distortion", "PBEsol": "Cc, with a polar distortion", "LDA": "Cmc2_1, with a polar distortion"}, "a_b_c_A": {"PBEsol": [3.932, 3.932, 3.928], "LDA": [3.899, 3.899, 3.879]}, "angles_deg": {"PBEsol": [90.0, 90.0, 89.7], "LDA": [90.0, 90.0, 89.7]}, "volume_per_formula_unit_A3": {"PBEsol": 60.73, "LDA": 58.95}, "polarisation_of_the_ions'_shifts_by_formal_charges_uC_per_cm2": {"PBEsol": 11.4, "LDA": 7.0}, "a_further_search": "A search three times as long as the first, from another seed, ended no more than 0.5 meV per formula unit lower in PBEsol.", "notes_on_the_results": {"doubts": ["In r²SCAN+rVV10 and PBEsol a vibration that carries a dipole is so soft that the static permittivity along b (the most polarisable axis in PBEsol) is uncertain by more than 20%.", "The functionals differ more than twofold on the static permittivity along b (the most polarisable axis in PBEsol).", "In PBEsol a field of 1 MV/cm seems to switch the cell to another polarisation or form, which may even lie slightly lower, so the permittivity between the fields includes that jump, and may not be reversible.", "In r²SCAN+rVV10, PBEsol and the LDA the cell is polar, so its permittivity may be a frozen ferroelectric's, and far from that at room temperature.", "In r²SCAN+rVV10 a vibration is so flat that the space group, and the directions of any tilts or polarisation, aren't settled."]}, "run_times": ["a search with the learned potential PET-MAD, 4 runs (20 to 40 atoms): 63 to 597 s each on 16 vCPUs (AMD EPYC, Intel Xeon).", "PBEsol relaxation in VASP, 5 runs (40 atoms): 555 to 639 s each on 32 vCPUs (AMD EPYC, Intel Xeon).", "PBEsol forces on displaced atoms in VASP, 7 runs (40 atoms): 1,387 to 2,447 s each on 32 vCPUs (AMD EPYC, Intel Xeon).", "r²SCAN+rVV10 relaxation in VASP, 2 runs (40 atoms): 1,439 to 1,779 s each on 32 vCPUs (AMD EPYC).", "PBEsol permittivity and Born charges by perturbation theory in VASP, 2 runs (40 atoms): 2,976 to 3,650 s each on 32 vCPUs (AMD EPYC, Intel Xeon).", "r²SCAN+rVV10 forces on displaced atoms in VASP, 4 runs (40 atoms): 936 to 1,297 s each on 32 vCPUs (AMD EPYC).", "r²SCAN+rVV10 relaxation under constant forces in VASP, 3 runs (40 atoms): 1,372 to 1,882 s each on 32 vCPUs (AMD EPYC, Intel Xeon).", "r²SCAN+rVV10 levels on a fine mesh in VASP (40 atoms): 976 s on 32 vCPUs (AMD EPYC).", "PBEsol relaxation under constant forces in VASP, 2 runs (40 atoms): 938 to 939 s each on 32 vCPUs (AMD EPYC, Intel Xeon).", "PBEsol levels on a fine mesh in VASP, 2 runs (40 atoms): 655 to 676 s each on 32 vCPUs (AMD EPYC, Intel Xeon).", "LDA relaxation in VASP (40 atoms): 646 s on 32 vCPUs (AMD EPYC).", "LDA forces on displaced atoms in VASP, 2 runs (40 atoms): 434 to 1,540 s each on 32 vCPUs (AMD EPYC).", "LDA permittivity and Born charges by perturbation theory in VASP (40 atoms): 2,496 s on 32 vCPUs (AMD EPYC).", "LDA relaxation under constant forces in VASP (40 atoms): 491 s on 32 vCPUs (AMD EPYC).", "LDA levels on a fine mesh in VASP (40 atoms): 765 s on 32 vCPUs (AMD EPYC).", "HSE06 single point in VASP, 3 runs (20 to 40 atoms): 371 to 1,436 s each on 32 vCPUs (AMD EPYC, Intel Xeon).", "dielectric-dependent hybrid single point in VASP (40 atoms): 1,243 s on 32 vCPUs (AMD EPYC).", "PBEsol relaxation in VASP, 4 runs (20 atoms): 125 to 316 s each on 16 vCPUs (AMD EPYC, Intel Xeon).", "PBEsol forces on displaced atoms in VASP, 4 runs (20 atoms): 845 to 1,289 s each on 16 vCPUs (AMD EPYC).", "r²SCAN+rVV10 relaxation in VASP, 3 runs (20 atoms): 293 to 1,237 s each on 16 vCPUs (AMD EPYC).", "PBEsol permittivity and Born charges by perturbation theory in VASP, 2 runs (20 atoms): 1,308 to 2,349 s each on 16 vCPUs (AMD EPYC).", "r²SCAN+rVV10 forces on displaced atoms in VASP, 6 runs (20 atoms): 593 to 982 s each on 16 vCPUs (AMD EPYC).", "LDA relaxation in VASP, 2 runs (20 atoms): 261 to 856 s each on 16 vCPUs (AMD EPYC).", "LDA forces on displaced atoms in VASP, 4 runs (20 atoms): 135 to 669 s each on 16 vCPUs (AMD EPYC).", "PBEsol levels on a fine mesh in VASP, 2 runs (20 atoms): 176 to 277 s each on 16 vCPUs (AMD EPYC)."]}